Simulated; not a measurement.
{"material": "amorphous Si₉₁B₉ oxynitride with 85% N", "nominal_atomic_percent": {"B": 3.79, "N": 49.16, "O": 8.68, "Si": 38.37}, "how_its_cells_were_made": "The learned potential PET-MAD-S 1.6 cooled 6 melts of about 100 atoms (starting temperature 4000 to 4300 K) at 110 to 120 K/ps, with its pressure corrected to DFT's, to 45% of their starting temperature, and then to 300 K in a few ps. VASP, in r²SCAN+rVV10 without spin, then relaxed each glass's atoms and volume at 0 K. Springs kept the hot anions from pairing. So fast a quench leaves more disorder than a real glass has, and the composition may really crystallise or unmix.", "caution": "Some of these results are doubtful; see the notes after them.", "cells": 6, "density": {"method": "The volume that VASP's r²SCAN+rVV10 gave after the learned potential's quench.", "known_error": "It was 4% from the measured density (root mean square) in 45 oxide glasses and dense films.", "g_per_cm3": 2.92}, "thermal_conductivity": {"method": "Calculated by the harmonic theory of Allen and Feldman, in r²SCAN+rVV10 without spin, by our plane-wave PAW DFT code. That relaxed each cell's atoms again at its volume, to 0.003 eV/Å, and found its force constants by perturbation theory, at 500 eV and Γ. They were interpolated to 4×4×4 wavevectors, with the long-ranged forces of the Born charges. A mode's diffusivity sums its couplings to the others by the heat flux, and we gave that sum's delta function a Gaussian's standard deviation of 1.8 to 1.9 meV, which is four spacings of the lower half of the modes. The modes have Bose–Einstein statistics, and the structure is frozen at every temperature. Anharmonicity, the long free paths of sound waves, any electrons' heat and a film's interfaces are left out.", "known_error": "It usually reads low, and it failed its check on films. For about 55 bulk oxide glasses at room temperature, it gave a median 0.8 of the measured value, and 0.65 to 1.1 for eight in ten. About a quarter of those were measured as diffusivities, which we multiplied by our own heat capacities. For 19 oxide and nitride films the median was 0.8 too, but that range was 0.5 to 1.6, and it predicted the changes between one laboratory's films no better than assuming none. In–Zn and In–Ga–Zn oxides read 0.45 to 0.75, and no oxide of Hf or Zr could be checked. Other temperatures are nearly unchecked, and the cold values can be much lower still, as Si₃N₄'s was at 100 K.", "numerical_tests": "In tests on three to fourteen oxide cells each, other k-points, a higher cutoff or HSE06 moved the value at 300 K by under 2%. Twice the atoms moved Al₂O₃'s by 2%, and SiO₂'s by −1 ± 8%. VASP's force constants, with our own sum, agreed within 3% in two cells.", "cautions": ["Some of these results are doubtful; see the notes after them."], "at_300_k_w_per_m_k": 1.37, "its_standard_error_over_the_cells": 0.02, "by_cell_at_300_k_w_per_m_k": {"1": 1.38, "2": 1.41, "3": 1.33, "4": 1.29, "5": 1.42, "6": 1.4}, "thermal_diffusivity_at_300_k_mm2_per_s": 0.673, "by_temperature_w_per_m_k": {"100 K": 0.484, "150 K": 0.796, "200 K": 1.04, "250 K": 1.23, "300 K": 1.37, "400 K": 1.56, "500 K": 1.68, "600 K": 1.75}, "notes_on_the_results": {"cautions": ["In every cell, halving or doubling the Gaussian changes the value at 100 K by 12 to 18%."]}}, "minimum_thermal_conductivity": {"method": "Cahill and Pohl's formula, for comparison, with the speeds of sound from Voigt's averages of VASP's r²SCAN+rVV10 elastic constants. For those a learned potential proposed how the ions follow a strain.", "known_error": "For about 75 oxides and nitrides, the value at 300 K was a median 1.0 times the measured one, and 0.7 to 1.6 for eight in ten. Such cells' Young's moduli average about a fifth under the measured ones, so the speeds are probably a tenth low.", "longitudinal_and_transverse_speeds_km_per_s": [9.61, 5.58], "at_300_k_w_per_m_k": 1.6, "at_high_temperature_w_per_m_k": 2.3}, "thermodynamics": {"method": "Our harmonic sums over the same r²SCAN+rVV10 modes of our DFT code, at constant volume.", "known_error": "They weren't checked against measurements. They leave out anharmonicity, expansion, the glass transition and the configurational entropy.", "heat_capacity_j_per_g_k": {"100 K": 0.166, "150 K": 0.317, "200 K": 0.46, "250 K": 0.588, "300 K": 0.697, "400 K": 0.863, "500 K": 0.975, "600 K": 1.05}, "vibrational_entropy_at_300_k_j_per_k_and_mole_of_atoms": 10.0, "zero_point_energy_mev_per_atom": 113.0}, "vibrations": {"method": "Our sums over the same harmonic r²SCAN+rVV10 modes and Allen–Feldman diffusivities of our DFT code, with the cells pooled. A participation ratio is 1 where all atoms share a mode's energy equally.", "known_error": "They weren't checked against measurements. In four cells of various glasses, VASP's wavenumbers agreed within about 5 cm⁻¹ (root mean square). So small a cell describes the lowest band poorly, and overstates a localised mode's participation ratio.", "columns": ["per cent of the modes", "their mean diffusivity in mm²/s", "per cent of the conductivity at 300 K", "their mean participation ratio at Γ", "per cent of the infrared intensity at Γ, by the Born charges of every cell"], "by_wavenumber_per_cm": {"0 to 100": [0.9, 2.927, 6.9, 0.21, 0.0], "100 to 200": [7.2, 1.017, 19.0, 0.45, 0.5], "200 to 300": [10.7, 0.83, 21.6, 0.48, 1.1], "300 to 400": [12.9, 0.74, 20.8, 0.5, 2.2], "400 to 500": [12.2, 0.611, 14.0, 0.47, 6.5], "500 to 600": [8.4, 0.526, 7.0, 0.45, 5.2], "600 to 700": [8.9, 0.406, 4.7, 0.38, 6.7], "700 to 800": [8.7, 0.246, 2.2, 0.31, 13.9], "800 to 900": [8.8, 0.227, 1.6, 0.26, 24.6], "900 to 1000": [7.8, 0.233, 1.1, 0.22, 15.5], "1000 to 1100": [6.6, 0.251, 0.8, 0.2, 12.3], "1100 to 1200": [3.8, 0.204, 0.3, 0.11, 5.0], "1200 to 1300": [1.9, 0.124, 0.1, 0.05, 3.6], "1300 to 1400": [0.8, 0.049, 0.0, 0.03, 1.4], "1400 to 1500": [0.3, 0.029, 0.0, 0.02, 0.8], "1800 to 1900": [0.1, 0.033, 0.0, 0.02, 0.3], "1900 to 2000": [0.1, 0.037, 0.0, 0.02, 0.4]}}, "dielectric_response": {"method": "Perturbation theory in r²SCAN+rVV10 by our DFT code, on a shifted 2×2×2 mesh, with the ions' part from the harmonic modes at Γ. One soft mode can dominate that part in a cell, so these are medians over every cell.", "known_error": "These weren't themselves checked against measurements. In 356 oxide cells both constants were a median 2% above those of a method in VASP, whose static constant erred by about 25% against measured oxides. That one was 1.6 to 1.8 times too high for five of nine films with much La or Zr, and only 0.4 to 0.6 of the four highest measured constants, those of Nb₂O₅, SrTa₂O₆, LaLuO₃ and a bismuth borate.", "electronic_dielectric_constant": 3.82, "static_dielectric_constant": 7.72, "mean_born_charges_e": {"B": 2.02, "N": -2.38, "O": -2.01, "Si": 3.3}}, "notes_on_the_results": {"caution": ["In these cells, as last relaxed in r²SCAN+rVV10 by our DFT code, boron has only two neighbours within 2 Å at 2 of 23 sites. The learned potential's fast quench often leaves such atoms, which a real glass needn't have. In r²SCAN+rVV10, cells with them typically have a harmonic mode at 1,800 to 2,100 cm⁻¹, which cells without them lack."]}, "run_times": ["r²SCAN+rVV10 relaxation, perturbation theory with a field and Allen–Feldman sums in our DFT code, 6 runs (97 to 102 atoms): 306 to 390 s each on 16 vCPUs (AMD EPYC)."]}